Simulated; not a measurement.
{"formula": "CuTi3Sn2(PO4)6", "space_group": "P1", "property": "magnetic ground state among collinear orders", "method": {"name": "r²SCAN+U (U = 1.4 eV on Ti)", "program": "dft", "known_error": "On oxides and halides with a U in our tests, it told rightly whether a magnet has a net moment or is an antiferromagnet in 158 of 184, missed measured ordered moments by 0.3 μB on average, and gave an order to 10 of 11 that really have none. Its competing phases and elements may have used any of our builds. Put on one zero, their energies agreed within 0.13 meV per atom in nine of ten, but about one magnetic run in fifty ended in another state."}, "notes": ["The moments are spins alone, and a site's is that within a sphere whose radius is about 0.4 of its atom's shortest bond.", "A label such as O22 counts that element's sites, in the structure's order.", "The values with spin–orbit coupling rest on a further run, with no atom moved and the spins started along c. All the others leave it out.", "r²SCAN binds monovalent Cu in oxides too weakly against divalent Cu and the metal, by about 0.1 eV for each Cu atom in our test against measurement. So it makes Cu₂O unstable against CuO and Cu, though the real one is stable."], "caution": "Some of these results are doubtful; see the notes after them.", "values": {"magnetic_order": "ferromagnetic", "kind_of_order_is_decided_in_this_method": false, "net_moment_μB_per_formula_unit": 1.0, "magnetisation_T": 0.025, "site_moments_μB": {"Cu": 0.73, "O22": 0.03, "O5": 0.07, "O21": 0.04}, "with_spin_orbit": {"sizes_of_spin_moments_μB": {"Cu": 0.73}, "net_spin_moment_μB_per_formula_unit": 1.0}, "without_it_on_the_same_k_points": {"sizes_of_spin_moments_μB": {"Cu": 0.73}, "net_spin_moment_μB_per_formula_unit": 1.0}}, "structure": {"cell": {"a": 8.279, "b": 8.363, "c": 9.074, "alpha": 62.79, "beta": 63.97, "gamma": 60.42}, "sites": [["Cu", "1a", 0, 0, 0], ["Ti", "1a", 0.3263, 0.3005, 0.0733], ["Ti", "1a", 0.5347, 0.5082, 0.4543], ["Ti", "1a", 0.838, 0.8077, 0.5479], ["Sn", "1a", 0.1471, 0.1254, 0.5993], ["Sn", "1a", 0.7112, 0.6622, 0.9657], ["P", "1a", 0.1463, 0.4091, 0.763], ["P", "1a", 0.2154, 0.9039, 0.261], ["P", "1a", 0.4396, 0.6836, 0.7609], ["P", "1a", 0.6423, 0.2023, 0.2604], ["P", "1a", 0.7087, 0.1139, 0.7731], ["P", "1a", 0.9313, 0.6136, 0.2564], ["O", "1a", 0.0504, 0.8819, 0.4339], ["O", "1a", 0.1357, 0.4648, 0.2123], ["O", "1a", 0.1579, 0.413, 0.9239], ["O", "1a", 0.1597, 0.2101, 0.7843], ["O", "1a", 0.1872, 0.8715, 0.1242], ["O", "1a", 0.2164, 0.1052, 0.2095], ["O", "1a", 0.2403, 0.8472, 0.78], ["O", "1a", 0.2942, 0.4721, 0.6008], ["O", "1a", 0.4061, 0.7523, 0.3017], ["O", "1a", 0.4411, 0.5034, 0.9166], ["O", "1a", 0.4959, 0.1885, 0.2109], ["O", "1a", 0.503, 0.6473, 0.5904], ["O", "1a", 0.5291, 0.1318, 0.9249], ["O", "1a", 0.5459, 0.3825, 0.3168], ["O", "1a", 0.5923, 0.7521, 0.746], ["O", "1a", 0.6746, 0.2658, 0.6038], ["O", "1a", 0.6764, 0.0242, 0.4254], ["O", "1a", 0.7825, 0.9133, 0.7492], ["O", "1a", 0.7846, 0.5211, 0.3135], ["O", "1a", 0.8249, 0.2073, 0.1171], ["O", "1a", 0.8743, 0.123, 0.805], ["O", "1a", 0.8893, 0.7946, 0.1067], ["O", "1a", 0.9119, 0.6533, 0.4176], ["O", "1a", 0.9432, 0.5621, 0.7406]], "relaxed_in": "r²SCAN+U (U = 1.4 eV on Ti)", "starting_structure": "a calculated one from the Alexandria database"}, "ground_state": {"method": "r²SCAN+U", "program": "dft", "energy_above_hull_meV_per_atom": 42}, "notes_on_the_results": {"notes": ["The crystal's relaxation began in space group R3 with 36 atoms in the primitive cell, and didn't keep that symmetry.", "The magnetic order is undecided, since the lowest states are too close to rank with confidence. One of them has opposed spins and no net moment, and the values are for another. The spins lie 8.3 Å or more apart and hardly couple, so they would be paramagnetic at all but the lowest temperatures.", "This is the lowest state found from 19 collinear starts. With the two compared states relaxed and with the full k-points, the best other state, in which the share of Cu–Cu pairs that are opposed is none at 8.28 Å, all at 8.36 Å and none at 9.07 Å, lies 0.1 meV per Cu higher.", "The starting structure's symmetry leaves electrons in a partly filled degenerate level, so strains that split it were tried too, and led to this state.", "Parallel spins gain 255 meV per Cu on leaving the crystal's symmetry, under which the electrons share a degenerate level's orbitals equally. That comes from filling some of those orbitals rather than others, together with the distortion, and mostly from the filling if the atoms hardly move.", "The crystal has moments on Cu, which has no U, and in our tests on such compounds the gap in r²SCAN+U was typically a third of HSE06's."]}}